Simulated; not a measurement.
{"formula": "La3ScTe4", "space_group": "Cmmm", "property": "optical response and colour of a metal", "method": {"name": "r²SCAN+rVV10", "program": "dft", "known_error": "In our tests on 21 metals, its reflectance near 633 nm missed the measured one by 4 percentage points in the median, but by 19 to 28 in copper, TiN and AuAl₂, and in an earlier test by 38 in VN."}, "notes": ["The spectrum is that of independent particles, without local fields or spin–orbit coupling. The free electrons' damping isn't calculated, but taken as 0.1 eV. The transitions between bands are smeared by 0.1 eV, and their lifetimes, which would smooth peaks and dips, are left out.", "A reflectance is a flat surface's at normal incidence, and the colour is that of its mirror reflection in daylight. They and ε are means over polarisations. The film is free-standing and has that mean ε, and the sunlight is AM1.5G. The sphere is far smaller than the wavelength, and a value for a range is a mean over photon energy. The dip is the lowest clear local minimum from 390 to 750 nm, and its place is only rough.", "r²SCAN+rVV10 misplaces the f levels of La, so the transitions from or to them are unreliable.", "The lowest plasmon is taken as the first energy at which ε₁ rises through zero with an ε₂ under 2, or under 5 if that zero is sharp. The strongest peak of energy loss can lie far higher. Over 8 eV ε₁ often grazes zero, so the plasmon can be many eV wide, and another zero could have counted. Its energy hasn't been tested against measurement."], "values": {"unscreened_plasma_energy_of_free_electrons_eV": 4.44, "least_unscreened_plasma_energy_over_polarisations_eV": 4.35, "polarisation_of_plasmon_and_onset": "none, as they are those of the mean ε", "lowest_plasmon_eV": 14.17, "interband_onset_eV": null, "reflectance_percent": {"450 nm": 16, "550 nm": 16, "633 nm": 24, "650 nm": 25}, "permittivity_at_633_nm": {"ε1": 0.37, "ε2": 3.5}, "dip_in_reflectance": {"wavelength_nm": 490, "reflectance_percent": 13}, "interband_ε2": {"0.5 eV": 11, "0.75 eV": 4.5, "1 eV": 3.7, "1.25 eV": 3.2, "1.5 eV": 2.7, "2 eV": 3.2, "3 eV": 2.7, "5 eV": 8.4}, "colour_CIELAB": {"L*": 48, "a*": 12, "b*": 3, "C*": 12}, "sunlight_absorbed_by_an_opaque_piece_percent": 52, "daylight_through_a_10_nm_film_percent": 73, "width_of_hyperbolic_range_eV": 0.0, "absorption_of_a_small_sphere_in_water_um2_per_um3": {"400 to 700 nm": 17, "700 to 1350 nm": 24}, "mean_interband_ε2_from_800_to_2500_nm": 4.2}, "structure": {"cell": {"a": 8.985, "b": 12.658, "c": 4.452}, "sites": [["La", "2a", 0, 0, 0], ["La", "4f", 0.25, 0.25, 0.5], ["Sc", "2b", 0.5, 0, 0], ["Te", "4h", 0.2712, 0, 0.5], ["Te", "4i", 0, 0.261, 0]], "relaxed_in": "r²SCAN+rVV10", "starting_structure": "a calculated one from the Alexandria database"}, "ground_state": {"method": "r²SCAN+rVV10", "program": "dft", "energy_above_hull_meV_per_atom": 56, "magnetic_order": "none"}, "notes_on_the_results": {"notes": ["The free electrons' plasma energy is 4.44 eV (4.5 along a, 4.5 along b and 4.4 along c). The mean ε₁ first rises through zero at 1.87 eV, but with an ε₂ of 3.5 that is too damped to count as a plasmon. With such a loss a zero counts only if its width is under a fifth of its energy, and this one's width is 1.17 eV. The lowest zero that is sharp, or has little loss, is the plasmon at 14.17 eV.", "Up to 8 eV, the mean ε₂ of the transitions between bands has a local peak of 9.2 at 4.7 eV. It is already over 1 at 0.3 eV, the lowest energy that is looked at, so no onset is given. A clear window, in which it stays under 1 just above the plasmon, is looked for only where the plasmon lies under 5 eV.", "At 633 nm, depending on the polarisation, it reflects 22% along a, 24% along b and 25% along c, a contrast of 2 points by the unrounded values.", "Between 0.5 and 5 eV, a small sphere of it in water absorbs with its most prominent peak at 1.56 eV, where its cross-section for each volume is 52 μm² per μm³ and ε is −3.2 + 3.0i for the polarisation that absorbs most. The sphere's plasmon needs ε₁ near −3.5 and a small ε₂.", "From 6.34 eV to 6.68 eV, ε₁ is negative for one polarisation and positive for another. But to count as hyperbolic it has to be larger in size than ε₂ in both, and no such range is 0.05 eV wide. Within that stretch it comes nearest at 6.42 eV, where ε is 0.85 + 8.2i along a, −0.89 + 8.6i along b and 0.50 + 7.5i along c."]}, "run_times": {"this_property": ["r²SCAN+rVV10 single point with independent-particle optics (8 atoms, 240 k-points, 120-point k-mesh for the optics, 166 bands, k·p interpolation between the k-points): 2.1 min on 4 vCPUs (AMD EPYC)."]}}